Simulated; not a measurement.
{"fragment": "MoO2Cl", "formula": "MoO2Cl", "face": "tetragonal MoSi₂(112)", "about": "Part of a network of reactions for the thermal atomic layer deposition of MoSi2 on itself. The slab was cut from the crystal at rev-vdW-DF2's lattice (a = 3.215, c = 7.867 Å), and is 8.3 Å thick, with its lowest 57% of atoms held and Si outermost. In rev-vdW-DF2 it had the lowest surface energy of 19 endings of 9 low-index faces that aren't polar, each in its smallest cell, at chemical potentials midway between those of the film's equilibria with its two neighbouring solids. In rev-vdW-DF2's tests of this slab with Cl, CO and an adatom, a finer k-mesh than the energies' moved an energy of adsorption by up to 0.02 eV (1.8%), a wider cell (where the site was the same) by 0.03 eV (2.3%), and more held layers by 0.09 eV (7.4%), where the percentages are of those energies' mean size. Its outer atoms shift off their symmetric places, in patterns that lie within 0.02 eV a cell of one another. The film is taken to be this form of the crystal, though it may grow in another, or be amorphous.", "method": "Plane-wave PAW DFT. rev-vdW-DF2 made the structures and vibrations, from starts that learned potentials proposed, and r²SCAN+rVV10, optB88-vdW and RPBE are single points on those structures. optB88-vdW is close kin to rev-vdW-DF2, so their agreement shows little, and RPBE has no dispersion, so it binds large fragments too weakly. A star marks what is adsorbed. Each fragment is alone in its cell on a clean face, where a film that grows is crowded and rough. Energies are electronic, with no zero-point energy unless they say so. The slab is Mo24Si60, with its lowest 48 atoms held, in a cell of 1.24 nm² by 25 Å, with a dipole correction. Its k-mesh is 2×2 shifted for structures and 3×3 for energies, which are extrapolated from a Gaussian smearing of 0.2 eV. Each energy had a search for lower electronic states. rev-vdW-DF2's also tested for a magnet, and the other methods have spin only where it found one. Free molecules and solids were relaxed in rev-vdW-DF2 too, in cells and meshes of their own, and each method has one cutoff for them and the slab. Atoms count as bonded within 1.22 times the sum of their covalent radii plus 0.1 Å, and hollows of different stacking aren't told apart. Wavenumbers are with the slab held still, so by the reduced mass the stretch of a bond to one of its atoms is too low, by up to about half where that atom is much the lighter.", "search": "The learned potential PET-MAD relaxed 112 starts, which were made by docking it at random sites. It then tried 64 changes to the lowest. Another learned potential relaxed 144 more starts. DFT relaxed 5 of the proposed structures.", "known_errors": ["Against 9 binding energies of H, O and small molecules on Ru, Rh and Ir, derived from measurements, the mean absolute error was 0.33 eV (29% of the mean size) in rev-vdW-DF2, 0.49 (43%) in r²SCAN+rVV10, 0.33 (29%) in optB88-vdW and 0.29 (25%) in RPBE. In rev-vdW-DF2, all of them were too strong. RPBE's error is mostly that of NH₃ and two alkanes, which it binds too weakly or not at all. In rev-vdW-DF2, 7 differences between them of over 0.2 eV (0.61 on average) were 25% off, and 100% had the right sign. So rev-vdW-DF2 missed our pass mark (0.2 eV and 25%, with differences under 50% off and 85% right in sign). Trends between faces are barely tested. No measured case had a halogen, a precursor or a large ligand, or was on Mo or a compound.", "In all 26 whole reactions that were checked against tabulated enthalpies (of metal halides, carbonyls and RuO₄), all four methods put the way from the gaseous precursor to the film too far uphill, by a mean 1.6 to 1.9 eV a molecule (47% to 57% of the mean size). Their spread doesn't show this error, and how it's shared among the steps is unknown.", "A random 75 early fragments were searched again, about three times as hard and from another seed. In rev-vdW-DF2 that found a state over 0.1 eV lower (3% of a mean formation energy) in 6 of them, by at most 0.8 eV. The larger ones among them had had about 50 to 65 starts on PET-MAD, where later ones have 112."], "first_starts_that_became_something_else_on_PET-MAD": {"MoO2* + Cl*": 11, "MoOCl* + O*": 6}, "adsorption_energy_eV": {"reaction": "MoO2Cl(g) → MoO2Cl*", "unpaired_electrons_in_the_gas": 1, "rev-vdW-DF2": -4.8, "r²SCAN+rVV10": -5.19, "optB88-vdW": -4.75, "RPBE": -3.54, "range": "1.65 eV, 36% of their mean size (0.44 eV without RPBE)", "signs": "agree"}, "formation_energy_eV": {"reaction": "Mo(solid) + HCl(g) + 2 H2O(g) → MoO2Cl* + 2.5 H2(g)", "rev-vdW-DF2": -3.02, "r²SCAN+rVV10": -3.25, "optB88-vdW": -3.29, "RPBE": -2.24, "range": "1.05 eV, 36% of their mean size (0.27 eV without RPBE)", "signs": "agree"}, "desorption": {"about": "Whole, by detailed balance with an ideal gas, assuming that every collision sticks with no barrier, on 15 sites a nm². It may react sooner. The adsorbate's atoms vibrate harmonically on a rigid slab, with imaginary modes and those under 50 cm⁻¹ raised to that, which understates the entropy of what is loosely bound.", "°C": [200, 300, 400], "rev-vdW-DF2_zero_point_change_on_adsorbing_eV": 0.04, "free_energy_of_adsorption_at_10_Pa_eV": {"rev-vdW-DF2": [-3.31, -3.01, -2.71], "r²SCAN+rVV10": [-3.7, -3.4, -3.11], "optB88-vdW": [-3.26, -2.96, -2.67], "RPBE": [-2.05, -1.75, -1.46]}, "log10_rate_constant_per_s": {"rev-vdW-DF2": [-31.4, -22.7, -16.6], "r²SCAN+rVV10": [-35.6, -26.1, -19.5], "optB88-vdW": [-30.9, -22.3, -16.3], "RPBE": [-18.1, -11.7, -7.2], "range": [17.5, 14.4, 12.3], "range_without_RPBE": [4.7, 3.8, 3.2]}}, "in_rev-vdW-DF2": {"bonded": "Mo to 2 Mo and 5 Si; O to 1 Si (×2)", "bonds_to_the_slab_Å": {"Mo1–Si(s)": [2.56, 2.62, 2.73, 2.89, 2.89], "Mo1–Mo(s)": [3.29, 3.29], "O3–Si(s)": [1.68], "O4–Si(s)": [1.67]}, "own_bonds_Å": {"Mo1–Cl2": 2.36, "Mo1–O3": 1.94, "Mo1–O4": 1.94}, "bader_charge_e": -1.77, "bader_charges_e": {"Mo1": 1.35, "Cl2": -0.52, "O3": -1.3, "O4": -1.3}, "work_function_eV": {"clean": 4.58, "with_it": 5.27}, "d_band_centre_of_the_bonded_atoms_when_clean_eV": -0.28, "largest_move_of_a_slab_atom_Å": 0.45, "wavenumbers_cm-1": "58 74 121 138 185 197 260 321 511 534 603 613", "structure_Å": "Mo1 0.00 0.00 0.93; Cl2 1.08 1.13 2.70; O3 0.71 -1.72 1.47; O4 -1.73 0.70 1.47; Si(s) -0.06 -0.05 -1.69; Mo(s) 2.40 -0.80 -1.18; Mo(s) -0.80 2.39 -1.18; Si(s) -1.66 -1.66 -0.47; Si(s) 1.57 1.55 -0.37; Si(s) 1.00 -2.56 0.05; Si(s) -2.56 1.00 0.05"}, "doubts": ["Some of these results are doubtful; see the notes after them."], "notes_on_the_results": {"doubts": ["It moves distant atoms of the slab by up to 0.41 Å, so its energy may include a change of the face itself."]}, "run_times": ["a search for a fragment's poses with the learned potential PET-MAD (88 atoms): 703 s on 16 vCPUs (AMD EPYC).", "relaxations with a learned potential, and not DFT (88 atoms): 32 s on one shared H100.", "rev-vdW-DF2 relaxation of a slab, 6 runs (84 to 88 atoms): 23 to 395 s each on 16 vCPUs (AMD EPYC).", "rev-vdW-DF2 single point on a slab, with a search for lower electronic states, 3 runs (84 to 88 atoms): 16 to 284 s each on 16 vCPUs (AMD EPYC).", "r²SCAN+rVV10 single point on a slab, with a search for lower electronic states, 2 runs (84 to 88 atoms): 92 to 125 s each on 16 vCPUs (AMD EPYC).", "optB88-vdW single point on a slab, with a search for lower electronic states, 2 runs (84 to 88 atoms): 29 to 59 s each on 16 vCPUs (AMD EPYC).", "RPBE single point on a slab, with a search for lower electronic states, 2 runs (84 to 88 atoms): 36 to 41 s each on 16 vCPUs (AMD EPYC).", "rev-vdW-DF2 force constants of an adsorbate by finite differences in the DFT code (88 atoms): 303 s on 16 vCPUs (AMD EPYC)."]}